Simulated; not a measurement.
{"material": "amorphous Hf₆₇Zr₃₃ oxide", "family": "optical oxide films and glasses", "design": {"base": "Hf", "second": "Zr", "second_percent": 33, "third": null, "third_percent": 0, "fourth": null, "fourth_percent": 0}, "nominal_atomic_percent": {"Hf": 22.33, "O": 66.67, "Zr": 11.0}, "method": "One cell of this glass, which learned potentials quenched from the melt and DFT then relaxed. One cell's values scatter about the glass's. Springs kept the hot anions from pairing. So fast a quench leaves more disorder than a real glass has, and the composition may really crystallise or unmix. VASP then calculated the cells in r²SCAN+rVV10 at one k-point, without spin. A cell counts as relaxed if no force is over 0.15 eV/Å. A learned potential proposes how the ions follow a strain or a field, and directions in which it slides are pinned. That can leave one cell's modulus a fifth too high. The moduli are Voigt's averages, an upper bound. Neighbours are counted within 1.32 times the cation's usual distance to its three nearest anions, and their means are over the cations. The mean bond length averages each kind of bond's median. The formation energy is from the elements' crystals and molecules, whose runs had their own cutoff and k-meshes, with no correction. The electrons' responses are plain r²SCAN's. The spectrum is of independent electrons on a finer mesh, with the empty bands raised by HSE06's shift. Tauc's line is fitted where α is 30,000 to 200,000 per cm, and no gap is given where it ends well below the cells' lowest transitions. The index is at 633 nm, from ε∞ in a finite field, with that spectrum's dispersion.", "check_against_measurements": {"summary": "Against measurements on dense films and bulk glasses of oxides and oxynitrides, this method's mean error, and its root-mean-square error in a change, were: density 1% low and 5% (45 cases); Young's modulus 18% low and 21% (29 cases); index 1% high and 3% (34 cases); dielectric constant κ 3% low and 37% (76 cases); Tauc gap 13% low and 23% (31 cases, and 1 with no value). Over amorphous materials of all sorts, they were 1% high and 2% for 50 bond lengths, and 1% high and 13% for 53 coordination numbers. No formation energy or thermal conductivity was compared.", "properties": {"density": {"bar": "met", "least_change_taken_as_resolved": "12%"}, "Young's modulus": {"bar": "missed, with an error in a change of 21% (23% among films), against a bar of 11% and 64% for predicting no change", "least_change_taken_as_resolved": "26%"}, "refractive index": {"bar": "missed, with an error in a change of 4.1% among films, against a bar of 3.5% and 19% for predicting no change", "least_change_taken_as_resolved": "7%"}, "dielectric constant κ": {"bar": "missed, with an error in a change of 37% (45% among films), against a bar of 15% and 90% for predicting no change", "least_change_taken_as_resolved": "57%"}, "Tauc gap": {"bar": "missed, with an error in a change of 23%, against a bar of 9% and 39% for predicting no change", "least_change_taken_as_resolved": "26%"}, "mean bond length": {"bar": "missed, with an error in a change of 2.7% among films, against a bar of 2% and 22% for predicting no change", "least_change_taken_as_resolved": "4%"}, "mean coordination number": {"bar": "missed, with an error in a change of 13% (15% among films), against a bar of 10% and 69% for predicting no change", "least_change_taken_as_resolved": "17%"}}}, "known_limit": "In the comparison with measurements, five of nine films with much La or Zr had a calculated κ of 1.6 to 1.8 times the measured one, though two of LaLuO₃ had a third too little. So a rise in κ that comes from adding either may not be real.", "atoms_in_the_cell": {"Hf": 22, "O": 66, "Zr": 11}, "density_g_per_cm3": 7.821, "youngs_modulus_gpa": 141.214, "mean_coordination": 6.242, "mean_bond_length_angstrom": 2.106, "formation_energy_ev_per_atom": -3.685, "static_dielectric_constant": 18.131, "refractive_index": 2.084, "tauc_gap_ev": 5.34, "bulk_modulus_gpa": 107.41, "shear_modulus_gpa": 55.124, "electronic_dielectric_constant": 4.211, "hse06_gap_between_levels_at_gamma_ev": 5.067, "failures": [], "structure_from_the_learned_potential": {"cubic_cell_side_angstrom": 10.876, "positions_angstrom": {"Hf": [[3.017, 2.465, 0.175], [9.539, 3.473, 2.968], [9.192, 4.037, 6.967], [8.188, 6.839, 2.254], [6.936, 4.234, 4.501], [1.398, 5.898, 8.043], [4.719, 7.222, 2.043], [0.87, 9.206, 5.697], [6.145, 8.077, 4.994], [6.88, 8.938, 8.581], [7.072, 0.651, 4.207], [1.153, 1.844, 4.77], [3.444, 8.324, 7.538], [7.804, 5.932, 9.369], [6.464, 3.692, 1.113], [4.319, 0.102, 9.297], [4.068, 2.757, 3.905], [3.859, 5.98, 4.873], [2.115, 4.76, 2.29], [9.033, 7.309, 6.082], [0.898, 10.756, 10.195], [5.376, 3.308, 7.299]], "O": [[4.605, 7.277, 6.31], [3.603, 8.815, 1.4], [0.994, 4.009, 8.64], [0.24, 1.827, 10.118], [5.425, 1.739, 5.122], [9.841, 8.008, 1.992], [10.806, 7.492, 4.723], [7.304, 3.44, 6.369], [2.97, 0.958, 4.135], [8.898, 6.406, 0.328], [3.142, 6.741, 8.86], [0.656, 7.003, 9.699], [9.244, 4.455, 9.074], [7.538, 10.646, 2.523], [6.0, 7.052, 9.0], [4.779, 4.128, 5.42], [2.839, 9.475, 9.432], [4.577, 1.1, 0.083], [7.763, 4.888, 2.603], [4.622, 3.741, 0.109], [1.579, 9.44, 3.608], [4.971, 1.375, 7.799], [7.86, 10.622, 8.339], [2.83, 9.762, 6.156], [0.569, 0.067, 8.175], [2.332, 5.52, 6.279], [8.082, 7.595, 4.281], [0.12, 4.982, 2.993], [9.964, 10.002, 10.276], [6.567, 7.835, 1.91], [7.266, 8.315, 6.645], [4.027, 6.51, 0.294], [4.029, 5.411, 2.791], [1.676, 6.594, 1.388], [1.562, 4.013, 0.441], [9.953, 8.989, 6.704], [10.594, 5.825, 6.826], [8.364, 0.253, 5.539], [7.978, 2.479, 3.789], [2.564, 1.786, 6.482], [3.882, 4.187, 8.256], [2.025, 6.391, 3.903], [3.124, 2.866, 2.125], [2.26, 3.798, 4.24], [4.326, 7.872, 3.887], [2.088, 0.632, 0.973], [5.901, 9.894, 10.203], [4.956, 9.725, 7.694], [0.281, 0.268, 5.576], [0.072, 2.131, 3.168], [8.527, 7.9, 9.203], [4.92, 0.357, 2.525], [2.612, 1.369, 9.293], [1.038, 8.98, 0.652], [5.723, 3.372, 2.967], [5.682, 10.069, 4.991], [6.396, 4.355, 8.665], [9.798, 2.13, 7.625], [0.266, 3.333, 5.923], [6.043, 6.055, 4.468], [6.581, 5.396, 0.102], [8.157, 5.895, 7.251], [9.089, 4.74, 4.897], [9.296, 3.466, 1.024], [1.524, 7.888, 7.134], [7.06, 1.933, 0.567]], "Zr": [[10.054, 8.071, 10.686], [4.283, 0.305, 6.076], [3.04, 10.521, 2.404], [6.314, 0.189, 1.018], [0.806, 7.79, 2.779], [9.391, 0.134, 7.225], [1.112, 2.056, 7.884], [4.813, 5.389, 9.592], [2.465, 7.721, 10.686], [10.571, 3.658, 10.419], [0.658, 5.261, 5.04]]}}, "structure_relaxed_by_dft": {"cubic_cell_side_angstrom": 10.832, "positions_angstrom": {"Hf": [[3.003, 2.448, 0.189], [9.483, 3.469, 2.942], [9.178, 4.007, 6.922], [8.158, 6.861, 2.253], [6.916, 4.26, 4.479], [1.402, 5.854, 7.992], [4.709, 7.195, 2.034], [0.899, 9.198, 5.664], [6.13, 8.063, 4.97], [6.854, 8.897, 8.539], [7.004, 0.661, 4.175], [1.172, 1.863, 4.724], [3.445, 8.28, 7.517], [7.754, 5.901, 9.299], [6.622, 3.631, 1.106], [4.299, 0.059, 9.318], [4.104, 2.768, 3.872], [3.837, 5.983, 4.838], [2.108, 4.746, 2.266], [9.023, 7.296, 6.059], [0.807, 10.741, 10.217], [5.354, 3.272, 7.236]], "O": [[4.619, 7.246, 6.278], [3.61, 8.811, 1.4], [0.946, 3.979, 8.618], [0.13, 1.833, 10.074], [5.412, 1.794, 5.195], [9.812, 7.987, 1.971], [10.78, 7.49, 4.69], [7.295, 3.43, 6.324], [2.979, 0.98, 4.111], [8.856, 6.358, 0.318], [3.142, 6.685, 8.814], [0.66, 6.948, 9.635], [9.174, 4.408, 9.018], [7.571, 10.546, 2.55], [5.963, 7.011, 8.972], [4.793, 4.163, 5.378], [2.864, 9.398, 9.373], [4.32, 0.78, 0.357], [7.772, 4.91, 2.606], [4.672, 3.581, 0.072], [1.629, 9.463, 3.574], [4.947, 1.372, 7.849], [7.805, 10.589, 8.295], [2.83, 9.737, 6.159], [0.569, 0.057, 8.184], [2.325, 5.496, 6.227], [8.07, 7.574, 4.255], [0.115, 4.95, 2.935], [9.842, 9.961, 10.279], [6.546, 7.861, 1.84], [7.252, 8.279, 6.612], [3.996, 6.435, 0.311], [4.011, 5.386, 2.785], [1.662, 6.573, 1.37], [1.533, 3.96, 0.438], [9.945, 8.973, 6.677], [10.549, 5.81, 6.792], [8.316, 0.271, 5.508], [7.919, 2.485, 3.736], [2.584, 1.796, 6.462], [3.844, 4.14, 8.205], [2.014, 6.385, 3.854], [3.124, 2.85, 2.121], [2.261, 3.796, 4.212], [4.304, 7.87, 3.866], [1.898, 0.683, 1.044], [5.893, 9.833, 10.163], [4.948, 9.684, 7.687], [0.309, 0.316, 5.596], [0.063, 2.137, 3.136], [8.511, 7.844, 9.125], [5.052, 0.507, 2.707], [2.596, 1.35, 9.299], [1.025, 8.933, 0.612], [5.736, 3.401, 2.916], [5.662, 10.047, 5.018], [6.365, 4.334, 8.598], [9.762, 2.117, 7.575], [0.284, 3.329, 5.893], [6.018, 6.078, 4.35], [6.548, 5.33, 0.099], [8.118, 5.861, 7.189], [9.091, 4.708, 4.847], [9.04, 3.424, 0.986], [1.537, 7.837, 7.073], [6.914, 1.802, 0.477]], "Zr": [[10.009, 8.013, 10.628], [4.265, 0.329, 6.095], [3.127, 10.616, 2.322], [6.297, 0.085, 1.075], [0.837, 7.829, 2.75], [9.346, 0.132, 7.188], [1.107, 2.038, 7.85], [4.788, 5.304, 9.57], [2.462, 7.676, 10.624], [10.467, 3.657, 10.395], [0.648, 5.256, 4.988]]}}, "run_times": ["melt and quench on the learned potential PET-MAD-S 1.6 (with VASP's single points, to correct its pressure), 6 runs (99 to 102 atoms): 6,567 to 11,478 s each on 4 vCPUs (AMD EPYC).", "r²SCAN+rVV10 relaxation in VASP, 6 runs (99 to 102 atoms): 400 to 1,282 s each on 16 vCPUs (AMD EPYC, Intel Xeon).", "r²SCAN response to a field in VASP, 4 runs (99 to 102 atoms): 1,386 to 2,286 s each on 16 vCPUs (AMD EPYC).", "r²SCAN+rVV10 force constants in VASP, 4 runs (99 to 102 atoms): 801 to 1,277 s each on 16 vCPUs (AMD EPYC).", "r²SCAN+rVV10 elastic constants in VASP, 6 runs (99 to 102 atoms): 949 to 1,501 s each on 16 vCPUs (AMD EPYC, Intel Xeon).", "HSE06 levels in VASP, 4 runs (99 to 102 atoms): 182 to 296 s each on 16 vCPUs (AMD EPYC, Intel Xeon).", "r²SCAN optical spectrum in VASP, 4 runs (99 to 102 atoms): 614 to 939 s each on 16 vCPUs (AMD EPYC)."]}